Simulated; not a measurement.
{"formula": "BaV2(P2O7)2", "space_group": "P-1", "property": "magnetic ground state among collinear orders", "method": {"name": "r²SCAN+U (U = 1 eV on V)", "program": "dft", "known_error": "On oxides and halides with a U in our tests, it told rightly whether a magnet has a net moment or is an antiferromagnet in 158 of 184, missed measured ordered moments by 0.3 μB on average, and gave an order to 10 of 11 that really have none."}, "notes": ["The moments are spins alone, and a site's is that within a sphere whose radius is about 0.4 of its atom's shortest bond.", "In our tests on oxides, the gap in r²SCAN with a U missed measured ones by 0.5 eV on average, and was about as often too wide as too narrow."], "caution": "Some of these results are doubtful; see the notes after them.", "structure": {"cell": {"a": 6.157, "b": 6.31, "c": 7.911, "alpha": 96.44, "beta": 101.25, "gamma": 105.71}, "sites": [["Ba", "1a", 0, 0, 0], ["V", "2i", 0.3788, 0.6945, 0.2296], ["P", "2i", 0.1855, 0.47, 0.8096], ["P", "2i", 0.4791, 0.2467, 0.334], ["O", "2i", 0.0626, 0.6764, 0.2612], ["O", "2i", 0.2175, 0.6462, 0.9674], ["O", "2i", 0.2611, 0.6011, 0.6589], ["O", "2i", 0.3107, 0.3609, 0.2429], ["O", "2i", 0.3356, 0.3144, 0.8463], ["O", "2i", 0.4326, 0.0233, 0.2175], ["O", "2i", 0.4719, 0.2314, 0.5209]], "relaxed_in": "r²SCAN+U (U = 1 eV on V)", "starting_structure": "a calculated one from the Materials Project"}, "values": {"magnetic_order": "ferromagnetic", "kind_of_order_is_decided_in_this_method": false, "net_moment_μB_per_formula_unit": 4.0, "magnetisation_T": 0.16, "site_moments_μB": {"V": 1.54}, "list_of_orders": [{"order": "spins opposed in none of the V–V pairs at 4.85 Å, none at 5.11 Å and all at 5.33 Å", "energy_meV_per_magnetic_atom": -0.6}, {"order": "spins opposed in all of the V–V pairs at 4.85 Å, half at 5.11 Å and all at 5.33 Å", "energy_meV_per_magnetic_atom": -0.4}, {"order": "spins opposed in none of the V–V pairs at 4.85 Å, half at 5.11 Å and all at 5.33 Å", "energy_meV_per_magnetic_atom": -0.2}, {"order": "spins opposed in all of the V–V pairs at 4.85 Å, none at 5.11 Å and all at 5.33 Å", "energy_meV_per_magnetic_atom": -0.1}, {"order": "parallel spins", "energy_meV_per_magnetic_atom": 0}]}, "ground_state": {"method": "r²SCAN+U", "program": "dft", "energy_above_hull_meV_per_atom": 0}, "notes_on_the_results": {"notes": ["By their coarse meshes of k-points, the list's energies can be several meV off.", "The lowest orders that were compared lie within 1 meV per magnetic atom of each other, so in this method the crystal would order only below about 10 K, if at all, unless other pairs of spins couple more strongly.", "The magnetic order is undecided, since the lowest states are too close to rank with confidence. One of them has opposed spins and no net moment, and the values are for another.", "No state is clearly lower than this one, of those found from 18 collinear starts. The list's distances and energies, per V, are from rougher runs with fewer k-points, on the structure relaxed from parallel spins. With the full k-points, and relaxed only where that promised a gain, the best other state lies 0.5 meV per V lower. That is so slight that parallel spins are shown by convention. The gap depends on the order: in r²SCAN+U and on the same k-points, another state, with opposed spins and no net moment, has a gap that is 0.18 eV wider. The list leaves out further states, from −0.1 up.", "The electrons with a U may settle in several states, and this is the lowest that a search found in this cell."]}}